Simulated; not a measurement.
{"formula": "TiV3W2", "space_group": "P-3m1", "property": "optical response and colour of a metal", "method": {"name": "r²SCAN", "program": "dft", "known_error": "In our tests on 21 metals, its reflectance near 633 nm missed the measured one by 4 percentage points in the median, but by 19 to 28 in copper, TiN and AuAl₂, and in an earlier test by 38 in VN."}, "notes": ["The spectrum is that of independent particles, without local fields or spin–orbit coupling. The free electrons' damping isn't calculated, but taken as 0.1 eV. The transitions between bands are smeared by 0.1 eV, and their lifetimes, which would smooth peaks and dips, are left out.", "A reflectance is a flat surface's at normal incidence, and the colour is that of its mirror reflection in daylight. They and ε are means over polarisations. The film is free-standing and has that mean ε, and the sunlight is AM1.5G. The sphere is far smaller than the wavelength, and a value for a range is a mean over photon energy.", "The lowest plasmon is taken as the first energy at which ε₁ rises through zero with an ε₂ under 2, or under 5 if that zero is sharp. The strongest peak of energy loss can lie far higher. Over 8 eV ε₁ often grazes zero, so the plasmon can be many eV wide, and another zero could have counted. Its energy hasn't been tested against measurement."], "values": {"unscreened_plasma_energy_of_free_electrons_eV": 2.8, "least_unscreened_plasma_energy_over_polarisations_eV": 2.31, "polarisation_of_plasmon_and_onset": "across c", "lowest_plasmon_eV": 21.25, "interband_onset_eV": null, "reflectance_percent": {"450 nm": 57, "550 nm": 61, "633 nm": 60, "650 nm": 61}, "permittivity_at_633_nm": {"ε1": 3.7, "ε2": 33}, "interband_ε2": {"0.5 eV": 45, "0.75 eV": 52, "1 eV": 56, "1.25 eV": 54, "1.5 eV": 46, "2 eV": 33, "3 eV": 24, "5 eV": 15}, "colour_CIELAB": {"L*": 82, "a*": -1, "b*": 3, "C*": 3}, "sunlight_absorbed_by_an_opaque_piece_percent": 38, "daylight_through_a_10_nm_film_percent": 13, "width_of_hyperbolic_range_eV": 0.0, "absorption_of_a_small_sphere_in_water_um2_per_um3": {"400 to 700 nm": 9.4, "700 to 1350 nm": 2.8}, "mean_interband_ε2_from_800_to_2500_nm": 52}, "structure": {"cell": {"a": 5.074, "c": 8.033}, "sites": [["Ti", "2d", "1/3", "2/3", 0.0646], ["V", "6i", 0.1722, 0.8278, 0.7468], ["W", "1a", 0, 0, 0], ["W", "1b", 0, 0, 0.5], ["W", "2d", "1/3", "2/3", 0.441]], "relaxed_in": "r²SCAN", "starting_structure": "a calculated one from the Alexandria database"}, "ground_state": {"method": "r²SCAN", "program": "dft", "energy_above_hull_meV_per_atom": 68, "magnetic_order": "none"}, "notes_on_the_results": {"notes": ["The free electrons' plasma energy is 2.80 eV (3.0 across c and 2.3 along c). The plasmon is given for light polarised across c, where the crystal conducts best. That polarisation's ε₁ first rises through zero at 0.33 eV, but with an ε₂ of 66 that is too damped to count as a plasmon. The lowest zero that is sharp, or has little loss, is the plasmon at 21.25 eV.", "Up to 8 eV, the mean ε₂ of the transitions between bands has a local peak of 58 at 0.9 eV. For light polarised across c, the ε₂ of the transitions between bands is already over 1 at 0.3 eV, the lowest energy that is looked at, so no onset is given. A clear window, in which it stays under 1 just above the plasmon, is looked for only where the plasmon lies under 5 eV.", "The absorption of a small sphere of it in water has no strong, clear peak between 0.5 and 5 eV, but rises to 31 μm² per μm³ by 5 eV. The sphere's plasmon needs ε₁ near −3.5 and a small ε₂.", "From 2.49 eV to 3.03 eV, ε₁ is negative for one polarisation and positive for another, and that is the widest of several such stretches. But to count as hyperbolic it has to be larger in size than ε₂ in both, and no such range is 0.05 eV wide. Within that stretch it comes nearest at 2.68 eV, where ε is 1.5 + 23i across c and −2.6 + 29i along c."]}, "run_times": {"this_property": ["r²SCAN single point with independent-particle optics (12 atoms, 450 k-points, 195 bands, k·p interpolation between the k-points): 5.1 min on 4 vCPUs (Intel Xeon)."]}}